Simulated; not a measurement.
{"formula": "Mg2SnS4", "space_group": "P4_122", "property": "effective masses", "method": {"name": "r²SCAN without spin–orbit coupling or phonons, as the bare bands' conductivity masses, averaged over each edge's carriers at 300 K", "program": "The DFT code and BoltzTraP2 26.3.1", "known_error": "In our tests against HSE06 with spin–orbit coupling, r²SCAN's mean masses were 8% off for the electrons of 12 semiconductors and 13% off for the holes of nine, which were mostly too light."}, "notes": ["A carrier's mass is the harmonic mean over directions.", "The distance to the next band is the least at one k-point, among the states within 0.1 eV of the edge.", "Coordinates of k are in the reciprocal axes of the conventional cell.", "The remaining notes are on the crystal's structure and ground state.", "The gap in r²SCAN is typically 20 to 30% too narrow, by our tests."], "values": {"electron_mass_mₑ": 0.68, "electron_masses_by_direction_mₑ": {"in the ab plane": 0.6, "along c": 0.9}, "electron_density_of_states_mass_mₑ": 0.99, "effective_density_of_conduction_states_at_300_K_per_cm3": 2.5e+19, "conduction_bottom_at": "near k = (0, 0, 0.11)", "distance_to_the_next_conduction_band_eV": 0.0, "hole_mass_mₑ": 1.6, "hole_masses_by_direction_mₑ": {"in the ab plane": 1.6, "along c": 1.5}, "hole_density_of_states_mass_mₑ": 5.0, "effective_density_of_valence_states_at_300_K_per_cm3": 2.8e+20, "valence_top_at": "X", "distance_to_the_next_valence_band_eV": 0.0}, "structure": {"cell": {"a": 7.545, "c": 10.619}, "sites": [["Mg", "4a", 0, 0.2401, 0], ["Mg", "4c", 0.2529, 0.2529, 0.375], ["Sn", "4b", 0.5, 0.236, 0], ["S", "8d", 0.0136, 0.252, 0.7554], ["S", "8d", 0.253, 0.4789, 0.9913]], "relaxed_in": "r²SCAN", "starting_structure": "a calculated one from the Alexandria database"}, "ground_state": {"method": "r²SCAN", "program": "dft", "energy_above_hull_meV_per_atom": 12, "magnetic_order": "none"}, "run_times": {"this_property": ["r²SCAN single point with band energies, 6 runs (28 atoms, 3×3×3 k-mesh): from 10 s (bands at 18 k-points) to 1.7 min (bands at 320 k-points) on 16 vCPUs, summing to 5.9 min.", "r²SCAN single point with band energies (28 atoms, 3×3×3 k-mesh, bands at 1 k-point): 13 s on 4 vCPUs (AMD EPYC).", "BoltzTraP2, band interpolation and Boltzmann transport (28 atoms, 16 bands, 539 irreducible k-points): 13 s on 4 vCPUs (AMD EPYC).", "Together these used 96 vCPU-minutes."]}}